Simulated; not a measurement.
{"formula": "In15SnBi4", "space_group": "P4/mmm", "property": "optical response and colour of a metal", "method": {"name": "r²SCAN+rVV10", "program": "dft", "known_error": "In our tests on 21 metals, its reflectance near 633 nm missed the measured one by 4 percentage points in the median, but by 19 to 28 in copper, TiN and AuAl₂, and in an earlier test by 38 in VN."}, "notes": ["The spectrum is that of independent particles, without local fields or spin–orbit coupling. The free electrons' damping isn't calculated, but taken as 0.1 eV. The transitions between bands are smeared by 0.1 eV, and their lifetimes, which would smooth peaks and dips, are left out.", "A reflectance is a flat surface's at normal incidence, and the colour is that of its mirror reflection in daylight. They and ε are means over polarisations. The film is free-standing and has that mean ε, and the sunlight is AM1.5G. The sphere is far smaller than the wavelength, and a value for a range is a mean over photon energy. The dip is the lowest clear local minimum from 390 to 750 nm, and its place is only rough.", "The lowest plasmon is taken as the first energy at which ε₁ rises through zero with an ε₂ under 2, or under 5 if that zero is sharp. The strongest peak of energy loss can lie far higher. Over 8 eV ε₁ often grazes zero, so the plasmon can be many eV wide, and another zero could have counted. Its energy hasn't been tested against measurement."], "structure": {"cell": {"a": 5.031, "c": 21.545}, "sites": [["In", "1a", 0, 0, 0], ["In", "2e", 0, 0.5, 0.5], ["In", "2g", 0, 0, 0.1983], ["In", "2g", 0, 0, 0.3993], ["In", "4i", 0, 0.5, 0.0959], ["In", "4i", 0, 0.5, 0.2978], ["Sn", "1c", 0.5, 0.5, 0], ["Bi", "2h", 0.5, 0.5, 0.1952], ["Bi", "2h", 0.5, 0.5, 0.3984]], "relaxed_in": "r²SCAN+rVV10", "starting_structure": "a calculated one from the Alexandria database"}, "values": {"unscreened_plasma_energy_of_free_electrons_eV": 7.22, "least_unscreened_plasma_energy_over_polarisations_eV": 7.14, "polarisation_of_plasmon_and_onset": "none, as they are those of the mean ε", "lowest_plasmon_eV": 11.31, "interband_onset_eV": null, "reflectance_percent": {"450 nm": 82, "550 nm": 81, "633 nm": 80, "650 nm": 81}, "permittivity_at_633_nm": {"ε1": -29, "ε2": 23}, "dip_in_reflectance": {"wavelength_nm": 610, "reflectance_percent": 79}, "interband_ε2": {"0.5 eV": 139, "0.75 eV": 81, "1 eV": 68, "1.25 eV": 48, "1.5 eV": 36, "2 eV": 23, "3 eV": 9.4, "5 eV": 1.7}, "plasmonic_quality_−ε1/ε2_at_633_nm": 1.2, "colour_CIELAB": {"L*": 92, "a*": -1, "b*": -1, "C*": 1}, "sunlight_absorbed_by_an_opaque_piece_percent": 16, "daylight_through_a_10_nm_film_percent": 12, "width_of_hyperbolic_range_eV": 0.0, "absorption_of_a_small_sphere_in_water_um2_per_um3": {"400 to 700 nm": 6.2, "700 to 1350 nm": 1.5}, "mean_interband_ε2_from_800_to_2500_nm": 68}, "ground_state": {"method": "r²SCAN+rVV10", "program": "dft", "energy_above_hull_meV_per_atom": 54, "magnetic_order": "none"}, "notes_on_the_results": {"notes": ["The free electrons' plasma energy is 7.22 eV (7.1 across c and 7.4 along c). With the transitions between bands, the lowest plasmon lies at 11.31 eV, where the mean ε₁ rises through zero and ε₂, with the free electrons' part, is 0.20.", "The mean ε₂ of the transitions between bands is already over 1 at 0.3 eV, the lowest energy that is looked at, so no onset is given. A clear window, in which it stays under 1 just above the plasmon, is looked for only where the plasmon lies under 5 eV.", "At 633 nm, depending on the polarisation, it reflects 83% across c and 76% along c, a contrast of 7 points.", "The absorption of a small sphere of it in water has no strong, clear peak between 0.5 and 5 eV, but rises to 67 μm² per μm³ by 5 eV. The sphere's plasmon needs ε₁ near −3.5 and a small ε₂."]}, "run_times": {"this_property": ["r²SCAN+rVV10 single point with independent-particle optics (20 atoms, 128 k-points, 64-point k-mesh for the optics, 286 bands, k·p interpolation between the k-points): 3.2 min on 16 vCPUs (Intel Xeon)."]}}